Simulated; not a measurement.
{"formula": "LiGaCl4", "space_group": "P2_1/c", "property": "surface energy and band edges", "of": {"face": "(0 1 0)", "termination": "Li, with Cl at 0.77 Å beneath it as cut"}, "method": {"name": "r²SCAN on a slab, with HSE06 for the band edges that are marked so", "program": "dft", "known_error": "In our tests on ten faces, ionisation energies were on average 0.4 eV off in HSE06 and 0.8 in r²SCAN, and up to 1.1 and 1.7 too low (MgO), and seven faces' affinities 0.3 and 0.4 eV off on average, and up to 0.9 and 1.2; the surface energy is untested."}, "notes": ["The band edges are the crystal's own, and leave out the face's states in the gap.", "The cut breaks 6.6 Li–Cl (2.52 to 2.76 Å) and 2.2 Ga–Cl (2.21 Å) bonds per nm², for the two new faces together.", "The slab is bare and stoichiometric. A learned potential (PET-OMat) chose its cut and starting positions, from which r²SCAN relaxed it, with its middle held. A reconstruction may have been missed.", "The remaining notes are on the crystal's structure and ground state.", "The gap of a halide in r²SCAN is typically 25 to 35% too narrow, by our tests."], "caution": "Some of these results are doubtful; see the notes after them.", "values": {"surface_energy_J_per_m2": 0.11, "ionisation_energy_eV": 8.28, "electron_affinity_eV": 3.09, "ionisation_energy_hse06_eV": 8.89, "electron_affinity_hse06_eV": 2.83, "gap_at_face_eV": 4.87, "filled_surface_states_above_valence_top_eV": 0.32, "tensile_surface_stress_averaged_over_directions_N_per_m": 0.0, "outer_atoms_move_out_from_slab_middle_A": {"Li": -0.6}}, "structure": {"cell": {"a": 7.026, "b": 6.546, "c": 12.919, "beta": 92.95}, "sites": [["Li", "4e", 0.1488, 0.019, 0.3683], ["Ga", "4e", 0.2987, 0.1734, 0.6021], ["Cl", "4e", 0.0699, 0.1894, 0.1903], ["Cl", "4e", 0.1871, 0.6358, 0.0674], ["Cl", "4e", 0.3096, 0.1819, 0.9509], ["Cl", "4e", 0.432, 0.6767, 0.8086]], "relaxed_in": "r²SCAN", "starting_structure": "a calculated one from the Materials Project", "slab": {"atoms": 72, "thickness_A": 19.6, "surface_cell": {"a": 7.03, "b": 12.92, "gamma": 93.0}}}, "ground_state": {"method": "r²SCAN", "program": "dft", "energy_above_hull_meV_per_atom": 0, "magnetic_order": "none"}, "notes_on_the_results": {"notes": ["Relaxing forms new Ga–Cl bonds of 2.23 Å in place of severed ones.", "It moves Cl atoms by up to 2.8 Å, so the values are of a face that has rearranged, and may no longer end as it was cut.", "The face is weakly bound and r²SCAN lacks long-range dispersion forces, so its surface energy may be too low.", "Another cut of this face gives 0.05 J/m²."]}, "run_times": {"this_property": ["The learned potential PET-OMat, first guess at the structure, which DFT may not use (24 atoms): 16 s on 4 vCPUs (AMD EPYC).", "The learned potential PET-OMat, screening and relaxations of candidate slabs, 4 runs: from 80 s (at most 128 atoms, 1 face) to 12 min (at most 128 atoms, 13 faces) on 16 vCPUs (AMD EPYC), summing to 23 min.", "r²SCAN relaxation in a fixed cell, 10 runs (cell with vacuum): from 15 s (24 atoms, 9 k-points, 5 steps) to 69 s (72 atoms, 6 k-points, 8 steps) on 16 vCPUs (AMD EPYC), summing to 6.3 min.", "r²SCAN single point, 9 runs (cell with vacuum): from 15 s (48 atoms, 6 k-points) to 36 s (72 atoms, 8 k-points) on 16 vCPUs (AMD EPYC), summing to 3.5 min.", "r²SCAN single point, 9 runs: from 18 s (24 atoms, 4 k-points, cell with vacuum) to 42 s (24 atoms, 12 k-points, cell with vacuum) on 4 vCPUs (AMD EPYC), summing to 4.2 min.", "r²SCAN single point with band energies, 5 runs (cell with vacuum): from 42 s (48 atoms, 12 k-points, bands at 16 k-points) to 90 s (72 atoms, 6 k-points, bands at 17 k-points) on 16 vCPUs (AMD EPYC), summing to 5.3 min.", "r²SCAN single point with band energies, 2 runs (24 atoms, bands at 1 k-point): 16 s (8 k-points) and 19 s (18 k-points) on 4 vCPUs (AMD EPYC).", "HSE06 single point, 6 runs: from 17 s (24 atoms, 8 k-points) to 48 s (48 atoms, 2 k-points, cell with vacuum) on 16 vCPUs (AMD EPYC), summing to 3.4 min.", "Together these used 11 vCPU-hours.", "These runs were for 5 cuts of its faces together."]}}